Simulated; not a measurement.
{"formula": "RbBaPS4", "space_group": "Pnma", "property": "electronic permittivity and Born charges", "method": {"name": "HSE06 perturbation theory, with the ions held, on the structure from r²SCAN+rVV10", "program": "dft", "known_error": "In our tests of HSE06 on 19 crystals without moments, the electronic permittivity was typically 2% from the measured one, and at worst 35% too low."}, "notes": ["The indices and the reflectance, at normal incidence, hold well below the gap and above the vibrations, and the polarisability is by Clausius and Mossotti's relation. A single permittivity is a mean over directions, and the single index and the reflectance follow from the mean electronic permittivity. The principal indices are listed lowest first, and the birefringence is their spread.", "Tensors have x along a and y in the plane of a and b, and a Born tensor is that of the atom at its site's listed position, with a row for each direction of the field. An element's sites are numbered in the structure's order.", "The structure's stability wasn't tested in HSE06.", "The remaining notes are on the crystal's structure and ground state.", "The gap in r²SCAN+rVV10 is typically 20 to 30% too narrow, by our tests."], "caution": "Some of these results are doubtful; see the notes after them.", "structure": {"cell": {"a": 11.433, "b": 6.711, "c": 10.051}, "sites": [["Rb", "4c", 0.0853, 0.25, 0.1558], ["Ba", "4c", 0.1496, 0.25, 0.6041], ["P", "4c", 0.3153, 0.25, 0.892], ["S", "4c", 0.4095, 0.25, 0.0658], ["S", "4c", 0.4202, 0.25, 0.7266], ["S", "8d", 0.213, 0.0018, 0.8831]], "relaxed_in": "r²SCAN+rVV10", "starting_structure": "a calculated one from the Materials Project"}, "values": {"electronic_permittivity": 3.82, "refractive_index": 1.95, "principal_refractive_indices": [1.935, 1.943, 1.987], "birefringence": 0.052, "reflectance_below_the_gap": 0.104, "electronic_polarisability_Å3_per_formula_unit": 22.3, "electronic_permittivity_tensor": [[3.74, 0, 0], [0, 3.95, 0], [0, 0, 3.77]], "born_charges_e": [{"site": "Rb", "mean": 1.34, "tensor": [[1.34, 0, -0.18], [0, 1.31, 0], [-0.13, 0, 1.38]]}, {"site": "Ba", "mean": 2.53, "tensor": [[2.55, 0, 0.36], [0, 2.52, 0], [0.22, 0, 2.53]]}, {"site": "P", "mean": 2.34, "tensor": [[2.17, 0, 0.02], [0, 2.61, 0], [0.12, 0, 2.24]]}, {"site": "S1", "mean": -1.59, "tensor": [[-1.56, 0, -0.4], [0, -1.41, 0], [-0.54, 0, -1.8]]}, {"site": "S2", "mean": -1.5, "tensor": [[-1.75, 0, 0.17], [0, -1.0, 0], [0.21, 0, -1.75]]}, {"site": "S3", "mean": -1.56, "tensor": [[-1.37, -0.46, -0.17], [-0.53, -2.01, 0.2], [-0.26, 0.21, -1.31]]}]}, "ground_state": {"method": "r²SCAN+rVV10", "program": "dft", "energy_above_hull_meV_per_atom": 0, "magnetic_order": "none"}, "notes_on_the_results": {"notes": ["Those differ slightly, which adds to the error of any difference between the runs, and can by itself fail a check.", "The field's k-mesh was a little too coarse. So HSE06's response is corrected by two thirds of the change that r²SCAN shows from that mesh to a converged one, since HSE06's electronic permittivity changed by about that share in our tests. Uncorrected, the mean electronic permittivity is 3.79."]}, "run_times": {"this_property": ["HSE06 single point (28 atoms, 8 k-points): 27 s on 16 vCPUs (AMD EPYC).", "HSE06 DFPT permittivity and Born charges with their ground state (28 atoms, 8 k-points): 29 min on 32 vCPUs (Intel Xeon).", "r²SCAN DFPT permittivity and Born charges with their ground state (28 atoms, 8 k-points): 2.1 min on 16 vCPUs (AMD EPYC).", "r²SCAN DFPT permittivity and Born charges with their ground state (28 atoms, 24 k-points, further k-points of its own for the field's response): 83 s on 16 vCPUs (AMD EPYC).", "Together these used 17 vCPU-hours."]}}